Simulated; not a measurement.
{"formula": "Tl2InMoF6", "space_group": "Pmmn", "property": "band gap", "method": {"name": "HSE06, without phonons or spin–orbit coupling", "program": "dft", "known_error": "In our one test on a magnet of a 4d or 5d metal HSE06's gap was about 2 eV wider than the measured one, and in 44 magnetic insulators of 3d metals it missed by 0.7 eV on average."}, "notes": ["The least direct gap is taken within one spin.", "Spin–orbit coupling, which is left out, may narrow this gap.", "In our tests on 202 insulators with thallium, it took 0.15 eV off the gap in the median, and up to 1.0.", "HSE06's band edges were sought on its k-mesh, at points where the ground state's bands lie at or near their edges, and where its own levels pointed to a narrower gap. So a place that symmetry doesn't fix is usually taken from those bands, and is only rough.", "Excitations within a partly filled d shell can absorb light far below this gap.", "An atomic sphere holds only a third to three quarters of a 4d or 5d ion's spin.", "Coordinates of k are in the reciprocal axes of the conventional cell.", "The remaining notes are on the crystal's structure and ground state.", "The gap in r²SCAN+U may be too narrow, but a U on Mo or W can also open a gap in a crystal that is really a metal.", "r²SCAN+U can choose the wrong magnetic order, or give one to a crystal that really has none."], "caution": "The crystal's structure or ground state is in some doubt; see the notes after the results.", "values": {"band_gap_eV": 2.79, "gap_type": "indirect", "valence_top_at": "Γ", "conduction_bottom_at": "near k = (0.3, 0, 0.22)", "least_direct_gap_eV": 2.84, "least_direct_gap_at": "near k = (0.3, 0, 0.22)", "band_gap_with_spin_orbit_eV": null, "sizes_of_the_largest_moments_within_atomic_spheres_μB": {"Mo": 1.71}}, "structure": {"origin_choice": 2, "cell": {"a": 6.167, "b": 8.869, "c": 7.486}, "sites": [["Tl", "4e", 0.25, 0.0262, 0.2265], ["In", "2a", 0.25, 0.25, 0.7372], ["Mo", "2b", 0.25, 0.75, 0.8448], ["F", "4e", 0.25, 0.5168, 0.8549], ["F", "4f", 0.4954, 0.25, 0.9714], ["F", "4f", 0.5023, 0.25, 0.3362]], "relaxed_in": "r²SCAN+U (U = 2.7 eV on Mo)", "starting_structure": "a calculated one from the Alexandria database"}, "ground_state": {"method": "r²SCAN+U", "program": "dft", "energy_above_hull_meV_per_atom": 51, "band_gap_eV": 2.67, "band_gap_with_spin_orbit_eV": 2.49, "magnetic_order": "ferromagnetic", "kind_of_order_is_decided_in_this_method": false}, "notes_on_the_results": {"notes": ["Both edges belong to the majority spin.", "HSE06 with spin–orbit coupling isn't set up here for magnets. The change that the coupling makes in r²SCAN+U would leave a gap of 2.62 eV, but what it does to this partly filled shell there needn't hold in HSE06.", "The remaining notes are on the crystal's structure and ground state.", "The lowest calculated mixture of competing phases rests on the fitted energy of Mo, with which that metal's compounds are usually off by 0.1 eV for each of its atoms, and seldom by over 0.3. Alloys and other metal-rich compounds of Mo are left out in r²SCAN+U, and one of them might lower the mixture.", "The magnetic order is undecided, since the lowest states are too close to rank with confidence.", "The gap depends on the order: in r²SCAN+U and on the same k-points, another state, with opposed spins and no net moment, has a gap that is 0.12 eV wider."]}, "run_times": {"this_property": ["HSE06 single point with band energies (20 atoms, 24 k-points, bands at 7 k-points, spin-polarised): 73 s on 16 vCPUs (Intel Xeon).", "PBEsol+U single point (20 atoms, 8 k-points, spin-polarised): 10 s on 4 vCPUs (Intel Xeon).", "HSE06 single point (20 atoms, 24 k-points, spin-polarised): 48 s on 16 vCPUs (Intel Xeon).", "Together these used 33 vCPU-minutes."]}}